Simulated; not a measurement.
{"formula": "Zn3BeS4", "space_group": "I-42m", "property": "point defect", "of": {"defect": "Zn on Be's site"}, "method": {"name": "r²SCAN supercell at one k-point, searched from several starting structures in PBEsol, corrected for its size, and set against HSE06's band edges", "program": "VASP 6.6.1, with our DFT code for the band edges and the permittivity, and pydefect 0.10.1 for the correction", "known_error": "This sort of defect wasn't checked systematically, but donors' levels deeper than 0.1 eV were 0.4 eV from measured ones on average, and anion vacancies' 0.6 eV; formation energies were 0.5 eV off for Schottky and Frenkel pairs, nearly all in halides, and a like calculation of neutral oxygen vacancies was 0.8 eV off."}, "notes": ["Charges from +2 to −2 were calculated, in a supercell of 48 atoms whose images lie 9.8 Å apart. There, at one mean-value k-point, away from Γ, VASP relaxed 14 defect structures with PBEsol, and then, with r²SCAN, the best at each charge that the defect held. A relaxation stops, often at its first step in the second functional, once it is predicted to gain under 4 meV more in the first or 8 meV in the second, and that gain is counted. One that runs out of steps may have up to 50 meV left. The size correction (after Kumagai and Oba) uses a static permittivity of 8.2 to 8.3 by axis.", "An electron that might trap itself beside it wasn't sought. Only the nearest neighbours are listed, so longer bonds may be left out. HSE06 often makes so wide a gap too narrow, by a few tenths of an eV or, in the widest, by over 2 eV, so levels may lie further from one edge or both than is given, and one just inside the true gap may be missed. The edges' error also passes into the formation energies of charged states, and of those with a shallow or localised carrier.", "The remaining notes are on the crystal's structure and ground state.", "The gap in r²SCAN is typically 20 to 30% too narrow, by our tests."], "values": {"host_band_gap_eV": 4.0, "stable_charges": [0], "transition_levels": [], "formation_energy_with_fermi_level_at_valence_band_top_eV": {"+2": 0.99, "0": 0.05, "-2": 8.38}, "formation_energy_with_fermi_level_in_mid_gap_eV": 0.05, "growth_for_these_energies": {"favours_the_defect": "most", "chemical_potentials_from_elements_at_0_K_eV": {"Zn": 0.0, "Be": -0.48}, "in_equilibrium_with": ["the phases into which the crystal would decompose, in its place", "solid ZnS from the Materials Project"]}}, "structure": {"cell": {"a": 5.262, "c": 10.485}, "sites": [["Zn", "2a", 0, 0, 0], ["Zn", "4d", 0, 0.5, 0.25], ["Be", "2b", 0, 0, 0.5], ["S", "8i", 0.2329, 0.2329, 0.382]], "relaxed_in": "r²SCAN", "starting_structure": "a calculated one from the Alexandria database"}, "ground_state": {"method": "r²SCAN", "program": "our DFT code", "energy_above_hull_meV_per_atom": 12, "magnetic_order": "none"}, "notes_on_the_results": {"notes": ["Aligned by the mean electrostatic potential, HSE06's valence-band top lies 0.46 eV below r²SCAN's, and its conduction-band bottom 0.16 eV above r²SCAN's, whose gap is 3.38 eV with the supercell's settings. Unless it is said below, a deep level stays put while those edges move, so its depth changes by that edge's shift.", "The defect is neutral at every Fermi level, with no level in the gap. No positive state was found to be stable in the gap (though the crossing (+2/0) lies only 0.47 eV inside the valence band). No negative state was found to be stable in the gap (though the crossing (0/−2) lies only 0.17 eV inside the conduction band).", "At a charge of 0, it has 4 S at 2.30 Å, where Be had 4 S at 2.13 Å.", "At a charge of −2 it or the atoms near it can rearrange, but the best such structure that was found misses being stable by 0.33 eV where it comes nearest: it has 4 S at 2.27 to 2.33 Å, where Be had 4 S at 2.13 Å, and 3 Zn atoms have moved 0.7 Å off their sites.", "These energies put the crystal 12 meV per atom above its competing phases of other formulas, which is within the functional's error, so it is taken as level with them, which narrows the chemical potentials' range or fixes them."]}, "run_times": {"this_property": ["Our DFT code, r²SCAN single point (8 atoms, 75 k-points): 5 s on 4 vCPUs (AMD EPYC).", "Our DFT code, HSE06 single point with band energies (8 atoms, 32 k-points, bands at 1 k-point): 16 s on 16 vCPUs (AMD EPYC).", "Our DFT code, r²SCAN single point with band energies (8 atoms, 147 k-points, bands at 4 k-points): 6 s on 4 vCPUs (AMD EPYC).", "Our DFT code, r²SCAN DFPT Γ-point phonons, permittivity and Born charges with their ground state (8 atoms, 75 k-points, further k-points of its own for the field's response): 39 s on 4 vCPUs (AMD EPYC).", "pydefect, finite-size charge corrections, 16 runs: 1 to 3 s each on 4 vCPUs (AMD EPYC), summing to 26 s.", "Its runs, timed or not, include those on the perfect crystal, and any on an element, but not those behind its hull of competing phases."]}}